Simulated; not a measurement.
{"material": "amorphous Si₉₀Ba₁₀ oxide", "family": "silicate glasses and oxynitrides", "design": {"base": "Si", "second": "Ba", "second_percent": 10, "third": null, "third_percent": 0, "fourth": null, "fourth_percent": 0, "nitrogen": 0}, "nominal_atomic_percent": {"Ba": 3.45, "O": 65.52, "Si": 31.03}, "method": "One cell of this glass, which learned potentials quenched from the melt and DFT then relaxed. One cell's values scatter about the glass's. Springs kept the hot anions from pairing. So fast a quench leaves more disorder than a real glass has, and the composition may really crystallise or unmix. VASP then calculated the cells in r²SCAN+rVV10 at one k-point, without spin. A cell counts as relaxed if no force is over 0.15 eV/Å. A learned potential proposes how the ions follow a strain or a field, and directions in which it slides are pinned. That can leave one cell's modulus a fifth too high. The moduli are Voigt's averages, an upper bound. Neighbours are counted within 1.32 times the cation's usual distance to its three nearest anions, and their means are over the cations. The mean bond length averages each kind of bond's median. The formation energy is from the elements' crystals and molecules, whose runs had their own cutoff and k-meshes, with no correction. The electrons' responses are plain r²SCAN's. The spectrum is of independent electrons on a finer mesh, with the empty bands raised by HSE06's shift. Tauc's line is fitted where α is 30,000 to 200,000 per cm, and no gap is given where it ends well below the cells' lowest transitions. The index is at 633 nm, from ε∞ in a finite field, with that spectrum's dispersion.", "check_against_measurements": {"summary": "Against measurements on dense films and bulk glasses of oxides and oxynitrides, this method's mean error, and its root-mean-square error in a change, were: density 1% low and 5% (45 cases); Young's modulus 18% low and 21% (29 cases); index 1% high and 3% (34 cases); dielectric constant κ 3% low and 37% (76 cases); Tauc gap 13% low and 23% (31 cases, and 1 with no value). Over amorphous materials of all sorts, they were 1% high and 2% for 50 bond lengths, and 1% high and 13% for 53 coordination numbers. No formation energy or thermal conductivity was compared.", "properties": {"density": {"bar": "met", "least_change_taken_as_resolved": "12%"}, "Young's modulus": {"bar": "missed, with an error in a change of 21% (23% among films), against a bar of 11% and 64% for predicting no change", "least_change_taken_as_resolved": "26%"}, "refractive index": {"bar": "missed, with an error in a change of 4.1% among films, against a bar of 3.5% and 19% for predicting no change", "least_change_taken_as_resolved": "7%"}, "dielectric constant κ": {"bar": "missed, with an error in a change of 37% (45% among films), against a bar of 15% and 90% for predicting no change", "least_change_taken_as_resolved": "57%"}, "Tauc gap": {"bar": "missed, with an error in a change of 23%, against a bar of 9% and 39% for predicting no change", "least_change_taken_as_resolved": "26%"}, "mean bond length": {"bar": "missed, with an error in a change of 2.7% among films, against a bar of 2% and 22% for predicting no change", "least_change_taken_as_resolved": "4%"}, "mean coordination number": {"bar": "missed, with an error in a change of 13% (15% among films), against a bar of 10% and 69% for predicting no change", "least_change_taken_as_resolved": "17%"}}}, "atoms_in_the_cell": {"Ba": 3, "O": 65, "Si": 31}, "density_g_per_cm3": 2.706, "youngs_modulus_gpa": 63.997, "mean_coordination": 4.147, "mean_bond_length_angstrom": 1.772, "formation_energy_ev_per_atom": -2.996, "bulk_modulus_gpa": 39.135, "shear_modulus_gpa": 26.069, "failures": [], "structure_from_the_learned_potential": {"cubic_cell_side_angstrom": 11.341, "positions_angstrom": {"Ba": [[5.583, 2.31, 4.023], [10.432, 10.067, 9.743], [1.483, 0.789, 6.208]], "O": [[6.271, 9.856, 6.695], [0.36, 8.471, 0.916], [5.281, 9.049, 1.752], [5.64, 10.677, 11.234], [4.823, 5.395, 1.164], [1.78, 3.301, 1.253], [9.489, 0.011, 0.098], [2.117, 4.676, 4.394], [8.94, 10.025, 3.579], [8.43, 2.414, 0.49], [3.816, 0.594, 9.695], [5.809, 6.889, 3.388], [2.454, 6.644, 0.84], [6.49, 3.872, 2.472], [5.716, 9.444, 4.197], [7.153, 5.599, 5.427], [5.407, 7.463, 5.827], [0.53, 5.553, 7.924], [6.745, 11.236, 2.397], [2.267, 10.144, 4.959], [1.305, 7.114, 6.03], [0.18, 3.253, 3.399], [9.318, 5.73, 10.417], [11.333, 3.977, 5.902], [2.886, 5.076, 6.85], [10.973, 1.929, 1.176], [10.337, 0.817, 5.781], [2.097, 0.187, 0.26], [8.445, 11.174, 7.323], [7.927, 2.49, 9.318], [9.472, 5.816, 6.744], [2.692, 7.274, 8.204], [5.944, 1.801, 10.812], [2.945, 4.496, 10.72], [7.467, 4.525, 7.794], [6.688, 4.2, 11.087], [7.747, 0.627, 4.804], [7.553, 9.321, 8.903], [7.511, 6.058, 1.195], [5.062, 8.413, 8.873], [2.558, 8.548, 10.411], [2.235, 9.945, 2.287], [9.047, 1.069, 2.577], [1.011, 8.134, 3.613], [10.37, 8.26, 5.256], [1.806, 2.27, 10.059], [1.762, 1.181, 2.698], [9.179, 7.958, 0.34], [10.768, 6.056, 1.192], [1.284, 11.273, 9.016], [8.19, 2.309, 6.659], [3.471, 2.723, 5.562], [4.266, 6.562, 10.264], [3.527, 8.13, 3.574], [0.499, 6.861, 10.328], [7.217, 7.089, 7.673], [0.239, 4.259, 10.679], [4.676, 4.965, 4.917], [9.965, 3.647, 8.096], [7.842, 8.273, 5.104], [7.047, 7.185, 10.27], [4.22, 0.256, 1.954], [6.166, 0.193, 8.731], [9.636, 7.749, 2.879], [11.16, 5.888, 4.2]], "Si": [[7.095, 10.529, 7.908], [2.218, 0.689, 10.046], [0.294, 7.335, 4.794], [1.674, 3.556, 10.997], [6.339, 8.774, 5.524], [0.52, 4.449, 4.426], [8.111, 0.023, 3.318], [10.871, 5.664, 10.935], [8.817, 0.9, 6.09], [1.867, 6.254, 7.273], [10.668, 4.767, 7.167], [0.797, 2.403, 2.168], [8.224, 6.678, 11.235], [10.359, 7.622, 1.452], [5.053, 8.331, 3.183], [6.38, 4.846, 1.244], [9.172, 8.571, 4.213], [7.268, 2.737, 10.778], [6.649, 7.948, 8.929], [5.5, 10.643, 1.503], [9.481, 1.293, 1.016], [1.51, 7.681, 0.013], [5.737, 6.172, 4.862], [2.266, 9.171, 3.728], [7.842, 5.81, 6.889], [8.394, 3.216, 7.984], [3.644, 5.73, 0.15], [5.361, 0.481, 10.107], [3.275, 4.289, 5.478], [3.646, 7.758, 9.406], [2.571, 0.076, 1.791]]}}, "structure_relaxed_by_dft": {"cubic_cell_side_angstrom": 11.253, "positions_angstrom": {"Ba": [[5.355, 2.139, 3.873], [10.36, 9.849, 9.581], [1.471, 0.756, 6.164]], "O": [[6.152, 9.804, 6.625], [0.324, 8.438, 0.983], [5.285, 8.902, 1.67], [5.616, 10.528, 11.044], [4.747, 5.318, 1.207], [1.83, 3.292, 1.213], [9.47, 0.013, 11.229], [2.122, 4.623, 4.409], [8.862, 9.948, 3.615], [8.381, 2.397, 0.491], [3.767, 0.577, 9.57], [5.804, 6.771, 3.356], [2.399, 6.597, 0.872], [6.426, 3.773, 2.471], [5.656, 9.333, 4.124], [7.136, 5.548, 5.419], [5.319, 7.363, 5.781], [0.553, 5.492, 7.922], [6.729, 11.112, 2.294], [2.404, 10.094, 4.87], [1.319, 7.07, 6.035], [0.205, 3.23, 3.354], [9.218, 5.727, 10.338], [11.249, 3.932, 5.889], [2.917, 5.04, 6.858], [10.946, 1.926, 1.099], [10.252, 0.866, 5.628], [2.043, 0.179, 0.207], [8.373, 11.104, 7.159], [7.825, 2.423, 9.25], [9.42, 5.796, 6.764], [2.662, 7.249, 8.217], [5.865, 1.762, 10.781], [2.916, 4.522, 10.564], [7.4, 4.516, 7.813], [6.612, 4.169, 11.007], [7.65, 0.703, 4.684], [7.507, 9.313, 8.814], [7.428, 6.003, 1.228], [5.007, 8.437, 8.82], [2.524, 8.562, 10.401], [2.234, 9.823, 2.212], [9.078, 0.987, 2.492], [0.991, 8.115, 3.635], [10.293, 8.215, 5.306], [1.782, 2.268, 9.921], [1.806, 1.17, 2.65], [9.069, 7.928, 0.407], [10.66, 6.012, 1.217], [1.244, 11.171, 8.866], [8.117, 2.342, 6.583], [3.419, 2.642, 5.602], [4.265, 6.607, 10.272], [3.502, 7.986, 3.472], [0.464, 6.877, 10.275], [7.141, 7.073, 7.639], [0.228, 4.254, 10.594], [4.674, 4.843, 4.897], [9.887, 3.598, 8.092], [7.758, 8.198, 5.136], [6.967, 7.204, 10.232], [4.213, 0.203, 1.854], [6.114, 0.275, 8.593], [9.54, 7.663, 2.94], [11.082, 5.849, 4.202]], "Si": [[7.031, 10.496, 7.792], [2.168, 0.68, 9.907], [0.296, 7.29, 4.809], [1.67, 3.551, 10.866], [6.236, 8.689, 5.487], [0.522, 4.403, 4.413], [8.07, 0.028, 3.243], [10.768, 5.652, 10.865], [8.734, 0.957, 5.962], [1.884, 6.207, 7.279], [10.596, 4.715, 7.165], [0.833, 2.392, 2.12], [8.124, 6.652, 11.187], [10.25, 7.574, 1.506], [5.036, 8.196, 3.104], [6.31, 4.78, 1.269], [9.086, 8.504, 4.259], [7.192, 2.7, 10.714], [6.585, 7.954, 8.885], [5.495, 10.497, 1.404], [9.463, 1.266, 0.932], [1.478, 7.674, 0.074], [5.713, 6.068, 4.835], [2.298, 9.085, 3.673], [7.786, 5.783, 6.891], [8.31, 3.188, 7.946], [3.603, 5.707, 0.174], [5.311, 0.478, 9.983], [3.271, 4.216, 5.497], [3.617, 7.778, 9.399], [2.56, 0.044, 1.719]]}}, "run_times": ["melt and quench on the learned potential PET-MAD-S 1.6 (with VASP's single points, to correct its pressure), 6 runs (99 to 101 atoms): 3,433 to 7,844 s each on 4 vCPUs (AMD EPYC, Intel Xeon).", "r²SCAN+rVV10 relaxation in VASP, 6 runs (99 to 101 atoms): 380 to 990 s each on 16 vCPUs (AMD EPYC).", "r²SCAN response to a field in VASP, 4 runs (99 to 101 atoms): 1,263 to 1,855 s each on 16 vCPUs (AMD EPYC).", "r²SCAN+rVV10 force constants in VASP, 4 runs (99 to 101 atoms): 427 to 1,060 s each on 16 vCPUs (AMD EPYC).", "r²SCAN+rVV10 elastic constants in VASP, 6 runs (99 to 101 atoms): 826 to 1,440 s each on 16 vCPUs (AMD EPYC, Intel Xeon).", "HSE06 levels in VASP, 4 runs (99 to 101 atoms): 199 to 246 s each on 16 vCPUs (AMD EPYC).", "r²SCAN optical spectrum in VASP, 4 runs (99 to 101 atoms): 465 to 802 s each on 16 vCPUs (AMD EPYC).", "r²SCAN response to a field in VASP (again, by damped steps, as the Born charges had missed their sum rule) (101 atoms): 4,100 s on 16 vCPUs (AMD EPYC)."]}